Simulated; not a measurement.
{"property": "adsorption energy", "adsorbate": "SiH3(NEt2)", "adsorbate_name": "(diethylamino)silane", "adsorbate_formula": "C4H13NSi", "surface": "bare monoclinic HfO₂(-111)", "series": ["Adsorption of the monoaminosilanes on bare monoclinic HfO₂(-111), changing the amino group", "Adsorption of SiH3(NEt2) on bare oxides, changing the oxide", "Adsorption of SiH3(NEt2) on monoclinic HfO₂(-111), changing how the surface is ended"], "definition": "The energy of the slab with one adsorbate, less those of the relaxed clean slab and the free adsorbate, so that a negative one means binding. It has no zero-point, thermal or spin–orbit term.", "method": "Plane-wave PAW DFT, with a dipole correction and Gaussian smearing of 0.01 eV, extrapolated to none. r²SCAN+rVV10 relaxed the slabs at a cutoff of 570 eV with the Γ point. rev-vdW-DF2, RPBE-D3, HSE06-D3 and ωB97M-V are self-consistent single points on those structures, at 510 eV (570 for ωB97M-V). D3 is the dftd3 library's, with zero damping for RPBE and Becke–Johnson damping for HSE06. The free adsorbate is in a box, at Γ, relaxed from a conformer that the learned potential OrbMol chose. The DFT code's cutoffs are the middle of a smooth edge, and its single points have its search for lower electronic states. The slab's runs have no spin, and that with the adsorbate was tested for a magnetic state.", "slab": "The slab was cut from the bulk crystal, with 3 trilayers, of which the lowest is held. Its back is bare and relaxed. Its cell has 72 O and 36 Hf, and one adsorbate on one side, which is 0.76 per nm².", "search": "The learned potential PET-MAD with D3 and another learned potential proposed poses from 240 starts and 48 further moves. DFT took a few steps in 10 trials, and went on to relax 5. The search was for the whole molecule, and didn't look for its reactions, whose products may lie much lower. Starts were put in contact, so a barrier may lie between the gas and a structure here.", "known_errors": "Against 25 measured energies of small molecules on bare MgO, TiO₂ and ZnO, r²SCAN+rVV10 passed our check. It missed them by 0.12 eV on average (20% of their mean), always binding too strongly, and changes between like cases by 0.08 eV (23%). The other methods' errors in the energies were 9% in rev-vdW-DF2, 17% in RPBE-D3, 24% in HSE06-D3 and 19% in ωB97M-V. None of those adsorbates had Si, so this case counts as unchecked. In 76 adsorptions of molecules on silicon and, less often, its oxide and nitride, mostly weak ones, the mean differences from our values corrected to CCSD(T) were 8% (0.05 eV) for r²SCAN+rVV10, 10% for rev-vdW-DF2, 12% for ωB97M-V, 15% for RPBE-D3 and 17% for HSE06-D3. In 70 random cases, two searches that were at least as thorough as this one differed by over 0.05 eV in five (by up to 1.2 eV, or about 50%), and in a sixth only one of them found a minimum with the molecule whole. So a lower structure is missed in a few per cent or more. In 25 cases, 1.3 to 2 times the area moved the energy by 0.02 eV on average (1%), and 0.19 at most. In 27 cases on nine crystalline faces, a slab half as thick again moved it by 0.01 eV on average (1%) and 0.08 at most, but on rutile TiO₂(110) the thickness moved it by up to 0.3 eV (12%).", "adsorption_energy_eV": {"r²SCAN+rVV10": -1.9, "rev-vdW-DF2": -1.45, "RPBE-D3": -1.36, "HSE06-D3": -2.04, "ωB97M-V": -2.0}, "agreement": "The 5 functionals agree on the sign. They span 0.68 eV, or 36% of r²SCAN+rVV10's value.", "log10_of_the_desorption_rate_per_s": {"about": "Only an estimate, which takes the binding energy for the barrier. Its prefactor of 1e16 per second is assumed, and could be off by two or three powers of ten. Each 0.1 eV of error in the energy is about another, and r²SCAN+rVV10 mostly binds too strongly, so the true rate is probably higher, and may lie outside the range. A reaction may come first.", "150 °C": {"r²SCAN+rVV10": -7, "range_over_the_functionals": [-8, 0]}, "300 °C": {"r²SCAN+rVV10": -1, "range_over_the_functionals": [-2, 4]}}, "in_r²SCAN+rVV10": {"geometry": {"about": "A bond here is a distance within 0.4 Å of the sum of two covalent radii, or 0.3 Å with H.", "binding": "Its Si is bonded to 1 O of the surface; 1 of its H is bonded to 1 Hf of the surface; its N is bonded to 1 Hf of the surface.", "bonds_to_the_surface": {"adsorbate Si (which had bonds to 3 H and 1 N) to surface O (which had bonds to 2 Hf)": {"ang": [1.67], "bond_index_ICOBI": [0.69]}, "adsorbate H (which had bonds to 1 Si) to surface Hf (which had bonds to 6 O)": {"ang": [2.05], "bond_index_ICOBI": [0.33]}, "adsorbate N (which had bonds to 2 C and 1 Si) to surface Hf (which had bonds to 6 O)": {"ang": [2.52], "bond_index_ICOBI": [0.37]}}, "height_of_its_lowest_N_over_the_outermost_O_ang": 1.14, "its_most_changed_bonds_free_and_adsorbed_ang": {"Si–H": [[1.484, 1.738], [1.484, 1.514], [1.496, 1.49]], "Si–N": [[1.716, 1.871]], "C–N": [[1.46, 1.497], [1.459, 1.494]]}, "angles_free_and_adsorbed_deg": {"at its bonded N": [[116.2, 119.2, 119.9], [107.7, 109.2, 113.6]]}, "largest_move_in_the_slab_but_for_H_ang": {"O": 0.34}, "shortest_distance_to_its_periodic_images_ang": 6.85}, "parts_of_the_energy_eV": {"straining_the_slab": 1.24, "straining_the_adsorbate": 2.39, "joining_the_two_in_those_shapes": -5.53}, "rVV10's_term_within_the_whole_eV": -0.67, "bader_charges_e": {"net_on_the_adsorbate's_atoms": 0.19, "at_its_closest_bonds_before_and_after": {"adsorbate Si (which had bonds to 3 H and 1 N)": [2.9, 3.0], "surface O (which had bonds to 2 Hf)": [-1.25, -1.52], "adsorbate H (which had bonds to 1 Si)": [-0.7, -0.65], "adsorbate N (which had bonds to 2 C and 1 Si)": [-1.54, -1.43]}}, "dipole_of_the_free_adsorbate_debye": 1.23, "shift_of_the_vacuum_level_on_adsorption_eV": -0.33, "other_relaxed_structures": [{"binding": "Its N is bonded to 1 Hf of the surface; its Si is bonded to 1 O of the surface; 1 of its H is bonded to 1 Hf of the surface.", "closest_bonds": ["adsorbate N (which had bonds to 2 C and 1 Si) to surface Hf (which had bonds to 6 O), 2.35 Å", "adsorbate Si (which had bonds to 3 H and 1 N) to surface O (which had bonds to 2 Hf), 1.72 Å"], "energy_from_the_same_zero_eV": -1.82}, {"binding": "Its N is bonded to 1 Hf of the surface; its Si is bonded to 1 O of the surface.", "closest_bonds": ["adsorbate N (which had bonds to 2 C and 1 Si) to surface Hf (which had bonds to 6 O), 2.29 Å", "adsorbate Si (which had bonds to 3 H and 1 N) to surface O (which had bonds to 2 Hf), 1.69 Å"], "energy_from_the_same_zero_eV": -1.62}, {"binding": "It is split into C4H12NSi (bonded to the surface's O) and H (bonded to the surface's Hf). Within the adsorbate 1 Si–H bond opened.", "energy_from_the_same_zero_eV": -1.52}], "structure": {"about": "In Å, from the slab's nearest atom, with z along the outward normal.", "cell_ang": [[11.87, 0.0, 0.0], [-4.945, 11.033, 0.0], [0.0, 0.0, 30.0]], "adsorbate": ["Si 0.36 1.01 1.29", "H -0.06 0.63 2.66", "H 1.83 0.62 1.33", "H -1.30 1.44 1.03", "C 2.50 4.49 2.02", "C 2.01 3.05 2.03", "N 0.84 2.81 1.13", "C -0.26 3.75 1.50", "C -0.70 3.73 2.96", "H 3.48 4.55 2.49", "H 1.83 5.18 2.54", "H 2.59 4.89 1.00", "H 2.81 2.40 1.68", "H 1.77 2.75 3.05", "H -1.15 3.43 0.94", "H 0.01 4.77 1.21", "H 0.08 4.10 3.63", "H -1.57 4.37 3.08", "H -0.97 2.72 3.28"], "nearest_atoms_of_the_slab": ["O 0.00 0.00 0.00", "Hf -1.78 0.90 -0.89", "O 3.43 6.45 -0.49", "O -2.89 2.77 -0.49", "Hf -1.67 4.28 -1.22", "O 3.44 2.61 -0.61", "O 0.34 4.83 -1.19", "O -0.52 2.45 -1.28", "Hf 1.46 3.04 -1.30", "O 2.78 -1.00 -0.52", "Hf 4.56 4.53 -0.92", "O 0.49 7.29 -0.01", "Hf 1.57 6.49 -1.46", "O 2.68 4.59 -2.11", "Hf 3.96 0.59 -1.16", "O -2.25 6.35 -0.57", "O 1.90 1.05 -1.93", "O -2.90 -1.02 -0.53", "Hf 0.98 -0.93 -1.58", "O 6.08 3.67 -0.01", "O -0.80 -0.08 -2.44"]}}, "orbital_levels_from_the_vacuum_eV": {"about": "A thin slab's edges differ from a thick crystal's, and may be those of either face. An empty level within 1.2 eV of the vacuum is left out.", "r²SCAN+rVV10": {"clean_slab_over_the_whole_zone": {"highest_filled": -6.84, "lowest_empty": -2.36}, "free_adsorbate": {"highest_filled": -5.28}, "clean_slab_on_the_mesh": {"highest_filled": -6.86, "lowest_empty": -2.3}, "with_the_adsorbate_on_the_mesh": {"highest_filled": -6.1, "lowest_empty": -1.99, "shares_of_those_on_the_adsorbate": [0.77, 0.01]}}, "HSE06": {"clean_slab_over_the_whole_zone": {"highest_filled": -7.52, "lowest_empty": -1.91}, "free_adsorbate": {"highest_filled": -5.97}, "with_the_adsorbate_on_the_mesh": {"highest_filled": -6.62, "lowest_empty": -1.56, "shares_of_those_on_the_adsorbate": [0.79, 0.02]}}}, "runs_below": "They are those on the slab with its adsorbate, and any that ran out of memory. The references' had like inputs, and are left out with their warnings. The first steps were stopped after six on purpose, which the DFT code can call a failure.", "run_times": ["relaxations with a learned potential, and not DFT (127 atoms): 48 s on one shared H100.", "search for poses with the learned potential PET-MAD-S 1.6.0 and D3 (127 atoms): 1,381 s on 16 vCPUs (AMD EPYC).", "r²SCAN+rVV10 first steps from several poses in the DFT code, 3 runs (127 atoms): 412 to 1,217 s each on 8 vCPUs (Intel Xeon).", "r²SCAN+rVV10 relaxation, 5 runs (127 atoms): 57 to 399 s each on 8 vCPUs (AMD EPYC, Intel Xeon).", "run in the DFT code that needed more memory, 5 runs: 179 to 958 s each on 8 vCPUs (AMD EPYC, Intel Xeon).", "r²SCAN+rVV10 single point, 4 runs (127 atoms): 146 to 320 s each on 16 vCPUs (AMD EPYC, Intel Xeon).", "rev-vdW-DF2 and RPBE single points (127 atoms): 205 s on 8 vCPUs (Intel Xeon).", "HSE06 single point (127 atoms): 1,426 s on 8 vCPUs (Intel Xeon).", "ωB97M-V single point (127 atoms): 1,441 s on 16 vCPUs (AMD EPYC)."]}